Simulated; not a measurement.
{"formula": "Rb3Y2AcSe6", "space_group": "C2/m", "property": "relaxed structure and formation energy", "method": {"name": "r²SCAN+rVV10", "program": "dft", "known_error": "On compounds with a large volume per atom in our tests, it missed measured formation enthalpies by 0.06 eV per atom and volumes by 1.7% on average."}, "notes": ["A learned potential took the relaxation's first steps, and DFT finished it. No distortion of lower symmetry was looked for, except any that an order of spins or orbitals brings, so the crystal may be unstable against one.", "The values with spin–orbit coupling rest on a further run, with no atom moved. All the others leave it out.", "The hull is built from a list of measured and predicted phases of these elements, in the same method. Most of those were relaxed by a learned potential and then loosely by DFT, which in a few left the potential's cell as it was.", "In our tests the cohesive energies of 22 transition metals missed by 0.4 eV per atom on average, and a compound carries its elements' errors in proportion.", "A label such as Rb1 counts that element's sites, in the structure's order.", "The formation energy is relative to bcc Rb, hcp Y (ferromagnetic in r²SCAN+rVV10, unlike the real metal; the moments lower that metal by about 40 meV per Y atom), fcc Ac and trigonal Se.", "Our list of phases has no other structure of this formula, so none was compared.", "Actinium has no stable isotope, so this crystal is radioactive.", "The gap in r²SCAN+rVV10 is typically 20 to 30% too narrow, by our tests.", "With spin–orbit coupling a gap in r²SCAN+rVV10 is usually too narrow, so it needn't be nearer the real one than the gap without."], "values": {"formation_energy_eV_per_atom": -2.045, "energy_above_hull_meV_per_atom": 14, "cohesive_energy_eV_per_atom": 4.65, "band_gap_eV": 2.48, "gap_is_direct": false, "least_direct_gap_eV": 2.78, "density_g_per_cm3": 4.89, "volume_Å3_per_atom": 32.09, "magnetic_order": "none", "formation_energy_with_spin_orbit_eV_per_atom": -2.044, "band_gap_with_spin_orbit_eV": 2.33, "least_direct_gap_with_spin_orbit_eV": 2.71, "dimensions_of_bonding": 3, "is_polar": false, "nearest_neighbours_Å": {"Y–Se": 2.9, "Ac–Se": 3.08, "Rb–Se": 3.34}, "neighbours": {"Rb1": "6 Se (2 at 3.34 and 4 at 3.49 Å) [RbSe₆ octahedron, angles 76 to 104°]", "Rb2": "6 Se (2 at 3.36, 2 at 3.46 and 2 at 3.50 Å) [RbSe₆ octahedron, angles 76 to 105°]", "Y": "6 Se (2 at 2.90 and 4 at 2.91 Å) [YSe₆ octahedron, angles 83 to 93°]", "Ac": "6 Se (2 at 3.08 and 4 at 3.09 Å) [AcSe₆ octahedron, angles 84 to 96°]", "Se1": "2 Y at 2.91 Å, 1 Ac at 3.08 Å and 3 Rb (1 at 3.34 and 2 at 3.46 Å)", "Se2": "2 Y at 2.90 and 2.91 Å, 1 Ac at 3.09 Å and 3 Rb (1 at 3.36, 1 at 3.49 and 1 at 3.50 Å)"}, "lowest_mixture_of_other_formulas": [{"formula": "RbYSe2", "space_group": "R-3m", "share_of_atoms": 0.667, "formation_energy_eV_per_atom": -2.043, "structure_is_by_analogy": true}, {"formula": "RbAcSe2", "space_group": "R-3m", "share_of_atoms": 0.333, "formation_energy_eV_per_atom": -2.092, "structure_is_by_analogy": true}], "energy_above_that_mixture_meV_per_atom": 14}, "structure": {"cell": {"a": 7.499, "b": 12.99, "c": 8.294, "beta": 107.61}, "sites": [["Rb", "2a", 0, 0, 0], ["Rb", "4g", 0, 0.3372, 0], ["Y", "4h", 0, 0.167, 0.5], ["Ac", "2d", 0, 0.5, 0.5], ["Se", "4i", 0.2147, 0, 0.7007], ["Se", "8j", 0.2437, 0.3237, 0.7019]], "relaxed_in": "r²SCAN+rVV10", "before_relaxation": {"source": "a calculated one from the Alexandria database", "space_group": "C2/m", "cell": {"a": 7.565, "b": 13.105, "c": 8.414, "beta": 107.5}, "sites": [["Rb", "2a", 0, 0, 0], ["Rb", "4g", 0, 0.3358, 0], ["Y", "4h", 0, 0.1669, 0.5], ["Ac", "2d", 0, 0.5, 0.5], ["Se", "4i", 0.2147, 0, 0.6988], ["Se", "8j", 0.2425, 0.3242, 0.6994]]}}, "notes_on_the_results": {"notes": ["Through its 6 Se, Y shares edges with 3 Y and 3 Ac. Through its 6 Se, Ac shares edges with 6 Y. That count leaves out Rb.", "No moments survive from a start with parallel spins.", "The band gap is indirect, from Γ to the zone-boundary point k = (0, 1, 0). The least direct gap lies at the zone-boundary point k = (0, 1, 0). Here k is in the reciprocal axes of the conventional cell."]}, "run_times": {"relaxation_and_ground_state": ["The learned potential PET-MAD, first guess at the structure, which DFT may not use (12 atoms): 11 s on 4 vCPUs (Intel Xeon).", "r²SCAN+rVV10 single point, 2 runs (12 atoms, 3×3×3 k-mesh): 18 s and 37 s (spin-polarised) on 4 vCPUs (AMD EPYC).", "r²SCAN+rVV10 single point (12 atoms, 100 k-points): 14 s on 16 vCPUs (Intel Xeon).", "r²SCAN+rVV10 relaxation (12 atoms, 3×3×3 k-mesh, 5 steps): 74 s on 16 vCPUs (Intel Xeon).", "r²SCAN+rVV10 single point with band energies, 3 runs (12 atoms, 3×3×3 k-mesh): from 8 s (bands at 34 k-points) to 35 s (bands at 77 k-points) on 16 vCPUs, summing to 54 s.", "r²SCAN+rVV10+SOC single point with band energies, 2 runs (12 atoms, 3×3×3 k-mesh): 61 s (bands at 11 k-points) and 6.4 min (with a search for the band edges over many further k-points) on 16 vCPUs.", "Together these used 2.7 vCPU-hours."]}}